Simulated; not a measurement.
{"formula": "Mg3Pd4Cu", "space_group": "R-3m", "property": "relaxed structure and formation energy", "method": {"name": "r²SCAN", "program": "dft", "known_error": "On alloys and other crystals with few anions or none in our tests, it missed measured formation enthalpies by 0.05 eV per atom and volumes by 1.5% on average. Its competing phases and elements may have used any of our builds. Put on one zero, their energies agreed within 0.13 meV per atom in nine of ten, but about one magnetic run in fifty ended in another state."}, "notes": ["A learned potential took the relaxation's first steps, and DFT finished it. No distortion of lower symmetry was looked for, except any that an order of spins or orbitals brings, so the crystal may be unstable against one.", "The hull is built from a list of measured and predicted phases of these elements, in the same method. Most of those were relaxed by a learned potential and then loosely by DFT, which in a few left the potential's cell as it was.", "In our tests the cohesive energies of 22 transition metals missed by 0.4 eV per atom on average, and a compound carries its elements' errors in proportion.", "The states at the Fermi level are averaged over about 0.1 eV.", "A label such as Mg1 counts that element's sites, in the structure's order.", "The formation energy is relative to hcp Mg, fcc Pd (ferromagnetic in r²SCAN, unlike the real metal; the moments lower that metal by about 10 meV per Pd atom) and fcc Cu.", "Our list of phases has no other structure of this formula, so none was compared."], "caution": "Some of these results are doubtful; see the notes after them.", "values": {"formation_energy_eV_per_atom": -0.594, "energy_above_hull_meV_per_atom": 5, "cohesive_energy_eV_per_atom": 3.77, "band_gap_eV": 0.0, "states_at_fermi_level_per_eV_per_atom": 0.39, "unenhanced_sommerfeld_coefficient_mJ_per_K2_per_mol_of_atoms": 0.91, "density_g_per_cm3": 7.83, "volume_Å3_per_atom": 14.89, "magnetic_order": "none", "dimensions_of_bonding": 3, "is_polar": false, "nearest_neighbours_Å": {"Mg–Pd": 2.62, "Pd–Cu": 2.66}, "neighbours": {"Mg1": "8 Pd (6 at 2.69 and 2 at 2.70 Å) and 6 Mg at 3.13 Å", "Mg2": "8 Pd at 2.62 to 2.77 Å, 3 Cu at 3.07 Å and 3 Mg at 3.13 Å", "Pd1": "5 Mg (1 at 2.62, 3 at 2.67 and 1 at 2.70 Å), 3 Cu at 2.68 Å and 6 Pd (3 at 3.08 and 3 at 3.09 Å)", "Pd2": "1 Cu at 2.66 Å, 7 Mg (6 at 2.69 and 1 at 2.77 Å) and 6 Pd (3 at 3.09 and 3 at 3.13 Å)", "Cu": "8 Pd (2 at 2.66 and 6 at 2.68 Å) and 6 Mg at 3.07 Å"}, "lowest_mixture_of_other_formulas": [{"formula": "Mg2Pd3Cu", "space_group": "P-3m1", "share_of_atoms": 0.75, "formation_energy_eV_per_atom": -0.56, "structure_is_from": "Alexandria"}, {"formula": "MgPd", "space_group": "Pm-3m", "share_of_atoms": 0.25, "formation_energy_eV_per_atom": -0.717, "structure_is_from": "the Materials Project"}], "energy_above_that_mixture_meV_per_atom": 5}, "structure": {"cell": {"a": 4.381, "c": 21.501}, "sites": [["Mg", "3a", 0, 0, 0], ["Mg", "6c", 0, 0, 0.2475], ["Pd", "6c", 0, 0, 0.1257], ["Pd", "6c", 0, 0, 0.3763], ["Cu", "3b", 0, 0, 0.5]], "relaxed_in": "r²SCAN", "before_relaxation": {"source": "a calculated one from the Alexandria database", "space_group": "R-3m", "cell": {"a": 4.428, "c": 21.772}, "sites": [["Mg", "3a", 0, 0, 0], ["Mg", "6c", 0, 0, 0.2473], ["Pd", "6c", 0, 0, 0.1254], ["Pd", "6c", 0, 0, 0.376], ["Cu", "3b", 0, 0, 0.5]]}}, "notes_on_the_results": {"notes": ["In a separate calculation of its elastic constants at 0 K, a strain lowered the structure's energy, so it came out mechanically unstable. These values are for it undistorted.", "The relaxed crystal is itself among the listed phases, one from Alexandria.", "No lower state came from starting with parallel spins."]}, "run_times": {"relaxation_and_ground_state": ["The learned potential PET-MAD, first guess at the structure, which DFT may not use (8 atoms): 9 s on 4 vCPUs (AMD EPYC).", "r²SCAN single point, 5 runs (8 atoms): from 8 s (256 k-points, light settings) to 16 s (864 k-points) on 4 vCPUs (AMD EPYC), summing to 60 s.", "r²SCAN relaxation, 2 runs (8 atoms, 4 steps): 7 s (392 k-points) and 10 s (864 k-points) on 16 vCPUs (AMD EPYC).", "r²SCAN single point with band energies (8 atoms, 392 k-points, bands at 180 k-points): 18 s on 4 vCPUs (AMD EPYC).", "Together these used 10 vCPU-minutes."]}}